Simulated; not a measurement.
{"series": "F adatoms on faces of Au", "what_changes": "the face", "about": "These values are gathered from the members' own records, and the series may have further members that aren't given here. A pair of members is compared in the methods that have both. The methods disagree on it if two put it in opposite orders, each by more than any stated margin, and it's otherwise too close to tell if one is within that margin. Signs are counted likewise. A percentage is null where the mean size is within the margin. Agreement between methods doesn't show that they're right.", "quantities": [{"quantity": "barrier for hopping, in the easiest direction, in eV", "methods_and_checks": ["Plane-wave PAW in the DFT code. Sites and paths were searched on a learned potential that was corrected to each member's first method, and were converged in every semilocal one, while any hybrid's values are single points. A barrier for hopping is the highest saddle on the lowest route that was found from the adatom's lowest site to a copy of it, less that site's energy. On flat faces, mostly of metals, r²SCAN+rVV10's barriers have a median error of 26% against 87 measurements, which misses our mark of 20%."], "members": [{"member": "Au(100)", "r²SCAN+rVV10": 0.136, "PBEsol": 0.161, "RPBE": 0.154}, {"member": "Au(111)", "r²SCAN+rVV10": 0.104, "PBEsol": 0.078, "RPBE": 0.082}], "agreement": {"margin": 0.02, "all methods": {"on_each_member's_sign": {"agree": 2, "disagree": 0}, "on_each_pair's_order": {"agree": 1, "disagree": 0}}, "PBEsol against r²SCAN+rVV10": {"on_each_member's_sign": {"agree": 2, "disagree": 0}, "on_each_pair's_order": {"agree": 1, "disagree": 0}, "mean_difference": -0.0005, "mean_absolute_difference_as_percent_of_the_mean_size": 21.2, "mean_absolute_difference_in_changes_between_members_as_percent_of_their_mean_size": 159.4}, "RPBE against r²SCAN+rVV10": {"on_each_member's_sign": {"agree": 2, "disagree": 0}, "on_each_pair's_order": {"agree": 1, "disagree": 0}, "mean_difference": -0.002, "mean_absolute_difference_as_percent_of_the_mean_size": 16.7, "mean_absolute_difference_in_changes_between_members_as_percent_of_their_mean_size": 125.0}}}, {"quantity": "adsorption energy, in eV", "methods_and_checks": ["Plane-wave PAW in the DFT code. Sites and paths were searched on a learned potential that was corrected to each member's first method, and were converged in every semilocal one, while any hybrid's values are single points. An adsorption energy is from the clean slab and the free atom, and is negative where the atom binds. Against 26 measured adsorption energies of metal atoms, nearly all on metals, r²SCAN+rVV10's median error is 26% (0.53 eV; always guessing the measured median gives 15%), and it binds too strongly in 21. That misses our mark of 10%."], "members": [{"member": "Au(100)", "r²SCAN+rVV10": -3.123, "PBEsol": -3.375, "RPBE": -2.8}, {"member": "Au(111)", "r²SCAN+rVV10": -2.988, "PBEsol": -3.184, "RPBE": -2.677}], "agreement": {"margin": 0.02, "all methods": {"on_each_member's_sign": {"agree": 2, "disagree": 0}, "on_each_pair's_order": {"agree": 1, "disagree": 0}}, "PBEsol against r²SCAN+rVV10": {"on_each_member's_sign": {"agree": 2, "disagree": 0}, "on_each_pair's_order": {"agree": 1, "disagree": 0}, "mean_difference": -0.224, "mean_absolute_difference_as_percent_of_the_mean_size": 7.3, "mean_absolute_difference_in_changes_between_members_as_percent_of_their_mean_size": 41.5}, "RPBE against r²SCAN+rVV10": {"on_each_member's_sign": {"agree": 2, "disagree": 0}, "on_each_pair's_order": {"agree": 1, "disagree": 0}, "mean_difference": 0.317, "mean_absolute_difference_as_percent_of_the_mean_size": 10.4, "mean_absolute_difference_in_changes_between_members_as_percent_of_their_mean_size": 8.9}}}]}